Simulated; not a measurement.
{"formula": "Cs2RhBr6", "space_group": "Fm-3m", "property": "plasma frequency and Fermi velocity", "method": {"name": "r²SCAN+rVV10", "program": "The DFT code and BoltzTraP2 26.3.1", "known_error": "In our tests on 28 metals, its plasma frequencies missed the measured ones by 13% in the median and were mostly too high, most of all in the magnets Fe and FeSn, at 1.7 and 2.6 times the measured."}, "notes": ["BoltzTraP2 interpolated the bands from 198 irreducible k-points. The sums over the Fermi surface are at 300 K, without spin–orbit coupling, averaged over magnetic domains. The plasma frequency is Drude's, unscreened. All electrons are taken to have one mean free path λ, which isn't calculated. Correlations that make electrons heavier are left out.", "These are the figures of the magnetic order that is given, and can change much with that order.", "The remaining notes are on the crystal's structure and ground state.", "Without a U, r²SCAN+rVV10 can turn an insulating oxide or halide with moments into a metal.", "r²SCAN+rVV10 can give a metal moments that are too large, or that the real one lacks, and can choose the wrong order."], "caution": "The crystal's structure or ground state is in some doubt; see the notes after the results.", "structure": {"cell": {"a": 10.533}, "sites": [["Cs", "8c", 0.25, 0.25, 0.25], ["Rh", "4a", 0, 0, 0], ["Br", "24e", 0.2361, 0, 0]], "relaxed_in": "r²SCAN+rVV10", "starting_structure": "a calculated one, made by putting other elements into a structure from the Materials Project or the Crystallography Open Database and relaxing it with the learned potential PET-OMat"}, "values": {"plasma_frequency_eV": 0.42, "rms_fermi_velocity_1e5_m_per_s": 0.8, "resistivity_times_mean_free_path_1e-16_ohm_m2": 230, "spin_polarisation_of_current_percent": -99}, "ground_state": {"method": "r²SCAN+rVV10", "program": "dft", "energy_above_hull_meV_per_atom": 20, "magnetic_order": "ferromagnetic", "kind_of_order_is_decided_in_this_method": false}, "notes_on_the_results": {"notes": ["The mean plasma frequency is 0.02 eV for the majority spin and 0.42 eV for the minority spin, which add in squares. In these sums the two spins have 0.00 and 0.35 states per eV and atom. With one relaxation time, the current's spin polarisation is 99%, in favour of the minority spin.", "The remaining notes are on the crystal's structure and ground state.", "A distortion to a lower symmetry strains the crystal by up to 0.3% and shifts atoms by up to 0.02 Å, which is averaged out in the structure that is given.", "The ground state leaves out spin–orbit coupling, which is strong on Rh, and can change or remove the moments, and with them the order and any gap."]}, "run_times": {"this_property": ["r²SCAN+rVV10 single point with band energies, 5 runs (9 atoms, 7×7×7 k-mesh, spin-polarised): from 9 s (bands at 44 k-points) to 20 s (bands at 320 k-points) on 16 vCPUs (AMD EPYC), summing to 75 s.", "BoltzTraP2, band interpolation and Boltzmann transport, 3 runs (9 atoms, 15 bands): from 5 s (85 irreducible k-points) to 6 s (44 irreducible k-points) on 4 vCPUs (AMD EPYC), summing to 16 s.", "Together these used 21 vCPU-minutes."]}}